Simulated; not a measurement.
{"formula": "La3Cu2Zn2As4", "space_group": "P-3m1", "property": "orbital make-up of the electronic states", "method": {"name": "r²SCAN, with Löwdin's projections of the states", "program": "our DFT code", "known_error": "In our tests on 61 crystals, our DFT code and VASP agreed within 0.05 eV on a centre and 1 point on a share nine times in ten, but another choice of orbitals often changes a share by 10 to 60% of itself, and typically moves a centre by 0.1 eV, or by 0.3 for an early metal's d and 0.7 for a metal's p."}, "notes": ["Our DFT code projects the states on free atoms' orbitals, made orthogonal by Löwdin's method, and our own script averages over energy, so counts and shares are approximate.", "A shell's centre is the mean energy of the middle 80% of its filled states, over all its element's atoms, and its marks are the means around their 10% and 90% points. Its count includes its share of the bonds, so a formally empty shell has one too.", "In our tests against measurement (in arXiv:1505.05245 and arXiv:2007.11150), r²SCAN put the d states of Zn and Cd 1.6 to 3.2 eV too high.", "Energies are from the Fermi level, and states are counted down to −12 eV, or −17 for La 5d, Zn 3d, As 4s and As 4p. A shell may have gaps between its marks, so its centre is a mean and needn't be a level. Weight in a distant band can pull a mark far out, and the centre too.", "Densities of states are of both spins, and are converged to about 5%, except beside narrow peaks and in dips. Those at the Fermi level are averaged over about 0.1 eV, so beside a steep edge they take in its tail.", "The rest of the states lies in shells that aren't named, such as most elements' outer s, or in no orbital, as between the atoms. Most metals' empty p shells aren't projected on, so their neighbours' counts and shares take in part of that weight.", "The d shell of La is wide enough to take in part of the neighbours' states, so its weight in the filled states and at the Fermi level can be too high.", "The f shell of La is empty in the free atom, so its count is mixed in from other states, and its weight in the filled states and at the Fermi level depends much on the projection."], "structure": {"cell": {"a": 4.169, "c": 15.781}, "sites": [["La", "1a", 0, 0, 0], ["La", "2c", 0, 0, 0.2705], ["Cu", "2d", "1/3", "2/3", 0.1358], ["Zn", "2d", "1/3", "2/3", 0.5614], ["As", "2d", "1/3", "2/3", 0.397], ["As", "2d", "1/3", "2/3", 0.8621]], "relaxed_in": "r²SCAN", "starting_structure": "a calculated one from the Alexandria database"}, "values": {"filled_shells": {"La 5d": {"electrons_per_atom": 2.3, "centre_eV": -2.56, "lower_mark_eV": null, "upper_mark_eV": -0.1}, "La 4f": {"electrons_per_atom": 0.2, "centre_eV": -2.37, "lower_mark_eV": -5.5, "upper_mark_eV": -0.2}, "Cu 3d": {"electrons_per_atom": 9.7, "centre_eV": -3.6, "lower_mark_eV": -4.6, "upper_mark_eV": -2.5}, "Zn 3d": {"electrons_per_atom": 10.0, "centre_eV": -8.24, "lower_mark_eV": -8.4, "upper_mark_eV": -7.9}, "As 4s": {"electrons_per_atom": 1.6, "centre_eV": -11.78, "lower_mark_eV": -12.5, "upper_mark_eV": -8.3}, "As 4p": {"electrons_per_atom": 4.1, "centre_eV": -3.64, "lower_mark_eV": -6.0, "upper_mark_eV": -1.9}}, "states_at_the_fermi_level_per_eV_per_atom": 0.7, "mean_states_per_eV_per_atom_in_ranges_from_the_fermi_level": {"−1.5 to 0 eV": 0.23, "−0.3 to 0 eV": 0.59, "0 to 0.3 eV": 0.49, "0 to 1.5 eV": 0.51}, "shares_at_the_fermi_level_percent": {"La 5d": 71, "As 4p": 7, "La 4f": 5, "Cu 3d": 4, "As 4s": 1, "the rest": 13}, "states_at_the_fermi_level_per_eV_per_atom_of_its_element": {"La 5d": 1.81, "La 4f": 0.13, "Cu 3d": 0.13, "Zn 3d": 0.013, "As 4s": 0.014, "As 4p": 0.13}}, "ground_state": {"method": "r²SCAN", "program": "our DFT code", "energy_above_hull_meV_per_atom": 132, "magnetic_order": "none"}, "notes_on_the_results": {"notes": ["Part of La 5d lies far down, among the s bands, which pull its lower mark down to −8.3 eV, so that isn't given as a value.", "Within 1.5 eV of the Fermi level the density of states, per eV and atom and averaged over about 0.1 eV, is highest (1.23) at the upper end of that range. Within 1.5 eV of the Fermi level it is lowest (0.046) at −0.85 eV."]}, "run_times": {"this_property": ["Our DFT code, r²SCAN single point with density of states (11 atoms, 300 k-points, 1,620-point k-mesh for the density of states): 43 s on 16 vCPUs (Intel Xeon)."]}}